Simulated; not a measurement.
{"formula": "Ni2PtF8", "space_group": "C2/m", "property": "infrared spectrum", "method": {"name": "r²SCAN+U (U = 2.4 eV on Ni), from the harmonic vibrations at Γ and the Born charges, with those charges from Berry phases, and with the electronic permittivity in HSE06", "program": "dft", "known_error": "In our tests of r²SCAN on 200 measured infrared and Raman lines of 41 crystals, half of the frequencies were within 1.6% and nine in ten within 7%, soft ones worst, but no intensity was compared with a measurement; none of those tests was on a magnet."}, "notes": ["In our tests HSE06's electronic permittivity was 5% below the measured one in MnO, and 7 to 25% below PBEsol+U's in four oxides.", "By symmetry, the optical modes are 9Ag + 6Bg, seen in Raman spectra alone; and 6Au + 9Bu, seen in infrared spectra alone.", "Only a few kinds of bond are examined in naming a mode's motion, so it may also stretch others.", "The magnetic order has less symmetry than the atoms, and the modes are averaged over its domains, so any splitting that it causes is left out.", "The lines are at their harmonic, transverse frequencies. Stability away from Γ wasn't calculated. Intensities are areas, averaged over directions and for a mole of the formula as it's written. A relative one has the largest as 100, and is null where symmetry forbids the line. Brackets give the direction of the field that is absorbed. Only the main shares of the kinetic energy are given.", "The values leave out spin–orbit coupling.", "The remaining notes are on the crystal's structure and ground state.", "In our tests on five chlorides and bromides, the gap in r²SCAN with a U was up to 1.5 eV too narrow. We have tested no fluoride, whose gap may be several eV too narrow.", "With spin–orbit coupling a gap in r²SCAN+U is usually too narrow, so it needn't be nearer the real one than the gap without.", "r²SCAN+U can choose the wrong magnetic order, or give one to a crystal that really has none."], "structure": {"cell": {"a": 9.28, "b": 6.744, "c": 4.144, "beta": 92.19}, "sites": [["Ni", "4i", 0.3834, 0, 0.2309], ["Pt", "2a", 0, 0, 0], ["F", "4i", 0.1735, 0, 0.2765], ["F", "4i", 0.4031, 0, 0.7374], ["F", "8j", 0.1046, 0.2033, 0.7696]], "relaxed_in": "r²SCAN+U (U = 2.4 eV on Ni)", "starting_structure": "a calculated one from the Alexandria database"}, "values": {"infrared_active_lines": 15, "strongest_line_cm-1": 557, "its_intensity_km_per_mol": 638, "total_intensity_km_per_mol": 2494, "highest_polar_longitudinal_frequency_cm-1": 654, "lines": [{"frequency_cm-1": 77, "symmetry": "Bg", "relative_intensity": null, "raman_active": true, "kinetic_energy": "F 98%"}, {"frequency_cm-1": 107, "symmetry": "Bu (⊥ b)", "relative_intensity": 2, "raman_active": false, "kinetic_energy": "Ni 54%, Pt 27%, F 19%"}, {"frequency_cm-1": 129, "symmetry": "Ag", "relative_intensity": null, "raman_active": true, "kinetic_energy": "F 86%"}, {"frequency_cm-1": 147, "symmetry": "Bg", "relative_intensity": null, "raman_active": true, "kinetic_energy": "Ni 58%, F 42%"}, {"frequency_cm-1": 167, "symmetry": "Bu (⊥ b)", "relative_intensity": 4, "raman_active": false, "kinetic_energy": "F 42%, Ni 39%, Pt 19%"}, {"frequency_cm-1": 168, "symmetry": "Ag", "relative_intensity": null, "raman_active": true, "kinetic_energy": "Ni 90%"}, {"frequency_cm-1": 170, "symmetry": "Au (∥ b)", "relative_intensity": 0, "raman_active": false, "kinetic_energy": "F 59%, Pt 25%, Ni 15%"}, {"frequency_cm-1": 189, "symmetry": "Bg", "relative_intensity": null, "raman_active": true, "kinetic_energy": "F 97%"}, {"frequency_cm-1": 225, "symmetry": "Au (∥ b)", "relative_intensity": 6, "raman_active": false, "kinetic_energy": "F 89%"}, {"frequency_cm-1": 227, "symmetry": "Bg", "relative_intensity": null, "raman_active": true, "kinetic_energy": "F 99%"}, {"frequency_cm-1": 240, "symmetry": "Ag", "relative_intensity": null, "raman_active": true, "kinetic_energy": "Ni 57%, F 43%"}, {"frequency_cm-1": 256, "symmetry": "Bu (⊥ b)", "relative_intensity": 4, "raman_active": false, "kinetic_energy": "F 67%, Pt 29%"}, {"frequency_cm-1": 259, "symmetry": "Au (∥ b)", "relative_intensity": 0, "raman_active": false, "kinetic_energy": "F 87%"}, {"frequency_cm-1": 270, "symmetry": "Au (∥ b)", "relative_intensity": 29, "raman_active": false, "kinetic_energy": "F 65%, Ni 32%"}, {"frequency_cm-1": 280, "symmetry": "Ag", "relative_intensity": null, "raman_active": true, "kinetic_energy": "F 100%"}, {"frequency_cm-1": 309, "symmetry": "Bu (⊥ b)", "relative_intensity": 61, "raman_active": false, "kinetic_energy": "F 81%, Ni 19%", "motion": "stretches Ni–F"}, {"frequency_cm-1": 320, "symmetry": "Bg", "relative_intensity": null, "raman_active": true, "kinetic_energy": "F 66%, Ni 34%", "motion": "stretches Ni–F"}, {"frequency_cm-1": 353, "symmetry": "Bu (⊥ b)", "relative_intensity": 4, "raman_active": false, "kinetic_energy": "F 87%"}, {"frequency_cm-1": 355, "symmetry": "Ag", "relative_intensity": null, "raman_active": true, "kinetic_energy": "F 86%", "motion": "stretches Ni–F"}, {"frequency_cm-1": 367, "symmetry": "Au (∥ b)", "relative_intensity": 13, "raman_active": false, "kinetic_energy": "F 82%, Ni 17%", "motion": "stretches Ni–F"}, {"frequency_cm-1": 372, "symmetry": "Ag", "relative_intensity": null, "raman_active": true, "kinetic_energy": "F 98%", "motion": "stretches Ni–F"}, {"frequency_cm-1": 373, "symmetry": "Bu (⊥ b)", "relative_intensity": 7, "raman_active": false, "kinetic_energy": "F 94%"}, {"frequency_cm-1": 400, "symmetry": "Ag", "relative_intensity": null, "raman_active": true, "kinetic_energy": "F 80%, Ni 20%", "motion": "stretches Ni–F"}, {"frequency_cm-1": 425, "symmetry": "Bu (⊥ b)", "relative_intensity": 43, "raman_active": false, "kinetic_energy": "F 73%, Ni 26%", "motion": "stretches Ni–F"}, {"frequency_cm-1": 557, "symmetry": "Au (∥ b)", "relative_intensity": 100, "raman_active": false, "kinetic_energy": "F 84%, Pt 16%", "motion": "stretches Pt–F"}, {"frequency_cm-1": 562, "symmetry": "Bu (⊥ b)", "relative_intensity": 68, "raman_active": false, "kinetic_energy": "F 83%, Pt 17%", "motion": "stretches Pt–F"}, {"frequency_cm-1": 579, "symmetry": "Bg", "relative_intensity": null, "raman_active": true, "kinetic_energy": "F 98%", "motion": "stretches Pt–F and Ni–F"}, {"frequency_cm-1": 581, "symmetry": "Ag", "relative_intensity": null, "raman_active": true, "kinetic_energy": "F 100%", "motion": "stretches Pt–F and Ni–F"}, {"frequency_cm-1": 596, "symmetry": "Bu (⊥ b)", "relative_intensity": 49, "raman_active": false, "kinetic_energy": "F 88%", "motion": "stretches Pt–F"}, {"frequency_cm-1": 620, "symmetry": "Ag", "relative_intensity": null, "raman_active": true, "kinetic_energy": "F 98%", "motion": "stretches Pt–F and Ni–F"}]}, "ground_state": {"method": "r²SCAN+U", "program": "dft", "energy_above_hull_meV_per_atom": 67, "magnetic_order": "antiferromagnetic"}, "notes_on_the_results": {"notes": ["The Born charges, as means over directions and each element's atoms, are 2.35 for Ni, 3.15 for Pt and −0.98 for F. A line's dipole needn't follow from the mean Born charges, since their principal values run from −2.04 to −0.33 for F."]}, "run_times": {"this_property": ["r²SCAN+U finite-difference Γ-point phonons with their ground state (22 atoms, 60 k-points, spin-polarised): 9.1 min on 16 vCPUs (AMD EPYC).", "r²SCAN+U single point with Berry-phase polarisation, 34 runs (22 atoms, 100 k-points, spin-polarised): 22 s to 2.2 min each on 16 vCPUs, summing to 36 min.", "HSE06 single point (22 atoms, 3×3×3 k-mesh, spin-polarised): 49 s on 16 vCPUs (Intel Xeon).", "HSE06 DFPT permittivity and Born charges with their ground state (22 atoms, 3×3×3 k-mesh, further k-points of its own for the field's response, spin-polarised): 11 min on 32 vCPUs (Intel Xeon).", "Together these used 18 vCPU-hours."]}}